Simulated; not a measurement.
{"formula": "NiPd5Zn4", "space_group": "P4/mmm", "property": "electric field gradients and quadrupole couplings", "method": {"name": "r²SCAN", "program": "our DFT code", "known_error": "In our tests on 74 crystals, none a known magnet or with a U, 83 quadrupole couplings lay typically 10% from the measured ones, but small ones can be far off, and in four salts with nearly degenerate d orbitals Fe's Mössbauer splittings were mostly 1.6 to 3 times too large."}, "notes": ["The gradients are for atoms at rest. Vzz is the tensor's principal value of largest size. A coupling is the size of eQVzz/h, for the isotope's tabulated quadrupole moment Q (Stone, IAEA, INDC(NDS)-0833, 2021). A site's number counts its element's sites in the structure's order.", "The gradient at Ni is less sure than the known error says. In our repeats of gradients over 0.3 × 10²¹ V/m² that passed our other checks, our DFT code's and VASP's sizes differed by over a quarter at 17 of 48 sites of Ni and 12 of 44 of Ir, against 4% of all others.", "The gradients are those of the magnetic state, whose order, uneven filling of the orbitals or slight distortion can give a site a gradient or an asymmetry that the structure's symmetry forbids. Where it makes a site's atoms differ, the largest is given. An NQR line leaves out the hyperfine field of that order, which would split it.", "The remaining notes are on the crystal's structure and ground state.", "r²SCAN can give a metal moments that are too large, or that the real one lacks, and can choose the wrong order."], "caution": "Some of these results are doubtful; see the notes after them.", "structure": {"cell": {"a": 2.907, "c": 16.237}, "sites": [["Ni", "1a", 0, 0, 0], ["Pd", "1d", 0.5, 0.5, 0.5], ["Pd", "2h", 0.5, 0.5, 0.0963], ["Pd", "2h", 0.5, 0.5, 0.2966], ["Zn", "2g", 0, 0, 0.1944], ["Zn", "2g", 0, 0, 0.3981]], "relaxed_in": "r²SCAN", "starting_structure": "a calculated one from the Alexandria database"}, "values": {"sites": {"Ni": {"Vzz_1e21_V_per_m2": -8.93, "asymmetry": 0.0, "isotope": "61Ni", "quadrupole_coupling_size_MHz": 35.0, "highest_NQR_line_MHz": 17.5}, "Pd1": {"Vzz_1e21_V_per_m2": 3.66, "asymmetry": 0.0, "isotope": "105Pd", "quadrupole_coupling_size_MHz": 58.5, "highest_NQR_line_MHz": 17.5}, "Pd2": {"Vzz_1e21_V_per_m2": 2.47, "asymmetry": 0.0, "isotope": "105Pd", "quadrupole_coupling_size_MHz": 39.5, "highest_NQR_line_MHz": 11.8}, "Pd3": {"Vzz_1e21_V_per_m2": 3.31, "asymmetry": 0.0, "isotope": "105Pd", "quadrupole_coupling_size_MHz": 52.8, "highest_NQR_line_MHz": 15.8}, "Zn1": {"Vzz_1e21_V_per_m2": -1.3, "asymmetry": 0.0, "Vzz_axis": "along c", "isotope": "67Zn", "quadrupole_coupling_size_MHz": 3.84, "highest_NQR_line_MHz": 1.15}, "Zn2": {"Vzz_1e21_V_per_m2": -1.7, "asymmetry": 0.0, "Vzz_axis": "along c", "isotope": "67Zn", "quadrupole_coupling_size_MHz": 5.01, "highest_NQR_line_MHz": 1.5}}}, "ground_state": {"method": "r²SCAN", "program": "our DFT code", "energy_above_hull_meV_per_atom": 36, "magnetic_order": "antiferromagnetic"}, "notes_on_the_results": {"notes": ["The gradient at Pd1, Pd2 and Pd3 is what is left of large parts that cancel. In our repeats of gradients over 0.3 × 10²¹ V/m² that passed our other checks, our DFT code's and VASP's sizes differed by over a quarter at 3 of 36 sites of Pd and 12 of 55 of Pt.", "At Ni, Pd1, Pd2 and Pd3, a coarser mesh of k-points may change the gradient by up to a quarter, or by 0.04 × 10²¹ V/m² where it is small."]}, "run_times": {"this_property": ["Our DFT code, r²SCAN single point with electric field gradients, with its SCF unconverged, 2 runs (20 atoms, 676 k-points, spin-polarised): 8.6 to 19 min each on 16 vCPUs (AMD EPYC).", "Our DFT code, r²SCAN single point with electric field gradients (20 atoms, 676 k-points, spin-polarised): 15 min on 32 vCPUs (Intel Xeon).", "Our DFT code, r²SCAN single point with electric field gradients (20 atoms, 324 k-points, spin-polarised): 95 s on 16 vCPUs (AMD EPYC).", "Together these used 16 vCPU-hours."]}}